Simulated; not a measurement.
{"material": "Mg in Au", "family": "solutes and stacking faults in silver and gold", "design": {"metal": "Au", "solute": "Mg"}, "subject": "A solute's effect on the intrinsic stacking fault of an fcc metal", "method": "The DFT code: r²SCAN with PAW at 420 eV and Gaussian smearing of 0.2 eV, extrapolated to none. Periodic stacks of six close-packed layers of four atoms, with and without an intrinsic fault, have their atoms relaxed in a fixed cell, on a mesh of 15×15×5 k-points, or 17×17×6 in Cu. A solute's volume comes from the stress in a cube of 108 atoms, which the learned potential PET-OMat relaxes first. It has 6×6×6 k-points, or 3×3×3 where a solute off centre leaves too little symmetry, which moved three solutes' volumes by 0.3 to 0.8 Å³. Solutes from Ti to Co, Nb to Ru and Ta to Os are given a starting spin. If PET-OMat finds that a rattle lowers any stack with the solute, all four start from its rattled minima. Those stacks, and the ones with spin in Ag or Au, have 11×11×4 k-points, or 13×13×5 in Cu.", "check_against_measurements": {"summary": "Six pure metals' faults were compared with the medians of electron microscopy's values (among them Cockayne 1971, Stobbs 1971, Jenkins 1972, Carter 1977, Mills 1989 and Balk 2001), and the ratio between two of them was about 30% off. Five solutes' slopes were 1.6 mJ/m² off for each at.%, against 2.7 for predicting no change: Sn in Ag (Ruff 1967), and in Cu, where ours were all steeper, Al (Carter 1977 and others), Mn (Phil. Mag. A 56, 161, 1987), Zn (Howie 1961) and Ge (J. Phys. Soc. Japan 18 Suppl. II, 118, 1963), the last two being single alloys of 8 to 10 at.% that we set against other studies' pure Cu. A sixth, Mg in Al (Kritzinger 1967), whose measured change is within its own error, was missed by 36. Those slopes took the pure metal as the zero. After tests in thicker stacks the third layer replaced it, and the same five are then 0.95 mJ/m² off, which is no fresh test. Differences between solutes were tested only within Cu, while nothing checks a solute in Au or the added volume.", "properties": {"slope of the stacking-fault energy": {"bar": "missed, with an error of 1.6 mJ/m² on five solutes in Cu and Ag, which is just at the bar and beats the 2.7 of predicting no change, though counting an imprecise measurement in Al would make both about 15, and the slope's zero has since been changed", "least_change_taken_as_resolved": "2.4 mJ/m² per at.%"}}}, "limits": "All is at 0 K. The solute takes the place of a metal atom and lies at random, so it doesn't gather at the fault, and whether it would dissolve or precipitate isn't tested. Each solute has six images of itself two bond lengths away in its layer, with their spins parallel. The third layer is the slope's zero, which leaves out whatever the solute does from afar, as by swelling the lattice. For six solutes in Cu, five of them picked since their third layer lay far from the pure metal's value, stacks of twelve layers gave slopes within 1.0 mJ/m² of these with their own farthest layer as the zero, and within 2.6 with the pure metal as the zero. All four slopes that were checked in Cu were 0.4 to 1.2 mJ/m² too negative, so the sign of a slope smaller than that is unsure. A solute with spin starts from one state in each cell, and no lower one is sought. In the DFT code, another start lowered the unrelaxed stack with the solute beside the fault by 0.04 to 0.06 eV for Ti in Ag, by 0.02 for V in Au, and by under 0.01 for six other pairs. There 0.01 eV is 0.4 mJ/m² in the slope, so the sign of Ti's in Ag is unsure.", "values": [{"property": "volume that one dissolved atom adds", "value": -0.884, "unit": "Å³"}, {"property": "stacking-fault energy of the pure metal", "value": 32.428, "unit": "mJ/m²"}, {"property": "slope of the stacking-fault energy", "value": -0.669, "unit": "mJ/m² per at.%"}], "report": "Au is fcc here, with a = 4.124 Å and a bulk modulus of 153 GPa.\nIn the grain, Mg (in place of one Au, 12 neighbours at 2.89 Å and the next at 4.13) changes the volume by -0.88 Å³, or -5% of one Au atom's. The learned potential PET-OMat relaxed that cell, and r²SCAN's forces on it were too small to ask for a further step.\nAt 0 K, the intrinsic stacking fault of pure Au costs 32.4 mJ/m². With Mg as a quarter of the first, second or third layer from the fault, it costs 24.4, 22.9 or 27.8. In so thin a stack the solute's images can shift all three alike, so the third is taken as the zero. A random solution has the first two's differences from it on both sides of the fault, so each at.% changes the fault's energy by -0.67 mJ/m².", "cells": [{"cell": "clean grain", "dft_version": "0.2.0", "k_mesh": [6, 6, 6], "energy_eV": -1421658.4147126144, "stress_GPa": [[-0.0061, 0.0, 0.0], [0.0, -0.0061, 0.0], [0.0, 0.0, -0.0061]], "total_site_moment_bohr_magnetons": 0.0, "start_made_by": "the ideal lattice", "start_angstrom": {"symbols": ["Au", "Au", "Au", "Au", "Au", "Au", "Au", "Au", "Au", "Au", "Au", "Au", "Au", "Au", "Au", "Au", "Au", "Au", "Au", "Au", "Au", "Au", "Au", "Au", "Au", "Au", "Au", "Au", "Au", "Au", "Au", "Au", "Au", "Au", "Au", "Au", "Au", "Au", "Au", "Au", "Au", "Au", "Au", "Au", "Au", "Au", "Au", "Au", "Au", "Au", "Au", "Au", "Au", "Au", "Au", "Au", "Au", "Au", "Au", "Au", "Au", "Au", "Au", "Au", "Au", "Au", "Au", "Au", "Au", "Au", "Au", "Au", "Au", "Au", "Au", "Au", "Au", "Au", "Au", "Au", "Au", "Au", "Au", "Au", "Au", "Au", "Au", "Au", "Au", "Au", "Au", "Au", "Au", "Au", "Au", "Au", "Au", "Au", "Au", "Au", "Au", "Au", "Au", "Au", "Au", "Au", "Au", "Au"], "cell": [[12.3729, 0.0, 0.0], [0.0, 12.3729, 0.0], [0.0, 0.0, 12.3729]], "positions": [[0.0, 0.0, 0.0], [0.0, 2.06215, 2.06215], [2.06215, 0.0, 2.06215], [2.06215, 2.06215, 0.0], [0.0, 0.0, 4.1243], [0.0, 2.06215, 6.18645], [2.06215, 0.0, 6.18645], [2.06215, 2.06215, 4.1243], [0.0, 0.0, 8.2486], [0.0, 2.06215, 10.31075], [2.06215, 0.0, 10.31075], [2.06215, 2.06215, 8.2486], [0.0, 4.1243, 0.0], [0.0, 6.18645, 2.06215], [2.06215, 4.1243, 2.06215], [2.06215, 6.18645, 0.0], [0.0, 4.1243, 4.1243], [0.0, 6.18645, 6.18645], [2.06215, 4.1243, 6.18645], [2.06215, 6.18645, 4.1243], [0.0, 4.1243, 8.2486], [0.0, 6.18645, 10.31075], [2.06215, 4.1243, 10.31075], [2.06215, 6.18645, 8.2486], [0.0, 8.2486, 0.0], [0.0, 10.31075, 2.06215], [2.06215, 8.2486, 2.06215], [2.06215, 10.31075, 0.0], [0.0, 8.2486, 4.1243], [0.0, 10.31075, 6.18645], [2.06215, 8.2486, 6.18645], [2.06215, 10.31075, 4.1243], [0.0, 8.2486, 8.2486], [0.0, 10.31075, 10.31075], [2.06215, 8.2486, 10.31075], [2.06215, 10.31075, 8.2486], [4.1243, 0.0, 0.0], [4.1243, 2.06215, 2.06215], [6.18645, 0.0, 2.06215], [6.18645, 2.06215, 0.0], [4.1243, 0.0, 4.1243], [4.1243, 2.06215, 6.18645], [6.18645, 0.0, 6.18645], [6.18645, 2.06215, 4.1243], [4.1243, 0.0, 8.2486], [4.1243, 2.06215, 10.31075], [6.18645, 0.0, 10.31075], [6.18645, 2.06215, 8.2486], [4.1243, 4.1243, 0.0], [4.1243, 6.18645, 2.06215], [6.18645, 4.1243, 2.06215], [6.18645, 6.18645, 0.0], [4.1243, 4.1243, 4.1243], [4.1243, 6.18645, 6.18645], [6.18645, 4.1243, 6.18645], [6.18645, 6.18645, 4.1243], [4.1243, 4.1243, 8.2486], [4.1243, 6.18645, 10.31075], [6.18645, 4.1243, 10.31075], [6.18645, 6.18645, 8.2486], [4.1243, 8.2486, 0.0], [4.1243, 10.31075, 2.06215], [6.18645, 8.2486, 2.06215], [6.18645, 10.31075, 0.0], [4.1243, 8.2486, 4.1243], [4.1243, 10.31075, 6.18645], [6.18645, 8.2486, 6.18645], [6.18645, 10.31075, 4.1243], [4.1243, 8.2486, 8.2486], [4.1243, 10.31075, 10.31075], [6.18645, 8.2486, 10.31075], [6.18645, 10.31075, 8.2486], [8.2486, 0.0, 0.0], [8.2486, 2.06215, 2.06215], [10.31075, 0.0, 2.06215], [10.31075, 2.06215, 0.0], [8.2486, 0.0, 4.1243], [8.2486, 2.06215, 6.18645], [10.31075, 0.0, 6.18645], [10.31075, 2.06215, 4.1243], [8.2486, 0.0, 8.2486], [8.2486, 2.06215, 10.31075], [10.31075, 0.0, 10.31075], [10.31075, 2.06215, 8.2486], [8.2486, 4.1243, 0.0], [8.2486, 6.18645, 2.06215], [10.31075, 4.1243, 2.06215], [10.31075, 6.18645, 0.0], [8.2486, 4.1243, 4.1243], [8.2486, 6.18645, 6.18645], [10.31075, 4.1243, 6.18645], [10.31075, 6.18645, 4.1243], [8.2486, 4.1243, 8.2486], [8.2486, 6.18645, 10.31075], [10.31075, 4.1243, 10.31075], [10.31075, 6.18645, 8.2486], [8.2486, 8.2486, 0.0], [8.2486, 10.31075, 2.06215], [10.31075, 8.2486, 2.06215], [10.31075, 10.31075, 0.0], [8.2486, 8.2486, 4.1243], [8.2486, 10.31075, 6.18645], [10.31075, 8.2486, 6.18645], [10.31075, 10.31075, 4.1243], [8.2486, 8.2486, 8.2486], [8.2486, 10.31075, 10.31075], [10.31075, 8.2486, 10.31075], [10.31075, 10.31075, 8.2486]]}, "relaxed_by_dft_angstrom": {"symbols": ["Au", "Au", "Au", "Au", "Au", "Au", "Au", "Au", "Au", "Au", "Au", "Au", "Au", "Au", "Au", "Au", "Au", "Au", "Au", "Au", "Au", "Au", "Au", "Au", "Au", "Au", "Au", "Au", "Au", "Au", "Au", "Au", "Au", "Au", "Au", "Au", "Au", "Au", "Au", "Au", "Au", "Au", "Au", "Au", "Au", "Au", "Au", "Au", "Au", "Au", "Au", "Au", "Au", "Au", "Au", "Au", "Au", "Au", "Au", "Au", "Au", "Au", "Au", "Au", "Au", "Au", "Au", "Au", "Au", "Au", "Au", "Au", "Au", "Au", "Au", "Au", "Au", "Au", "Au", "Au", "Au", "Au", "Au", "Au", "Au", "Au", "Au", "Au", "Au", "Au", "Au", "Au", "Au", "Au", "Au", "Au", "Au", "Au", "Au", "Au", "Au", "Au", "Au", "Au", "Au", "Au", "Au", "Au"], "cell": [[12.3729, 0.0, 0.0], [0.0, 12.3729, 0.0], [0.0, 0.0, 12.3729]], "positions": [[0.0, 0.0, 0.0], [0.0, 2.06215, 2.06215], [2.06215, 0.0, 2.06215], [2.06215, 2.06215, 0.0], [0.0, 0.0, 4.1243], [0.0, 2.06215, 6.18645], [2.06215, 0.0, 6.18645], [2.06215, 2.06215, 4.1243], [0.0, 0.0, 8.2486], [0.0, 2.06215, 10.31075], [2.06215, 0.0, 10.31075], [2.06215, 2.06215, 8.2486], [0.0, 4.1243, 0.0], [0.0, 6.18645, 2.06215], [2.06215, 4.1243, 2.06215], [2.06215, 6.18645, 0.0], [0.0, 4.1243, 4.1243], [0.0, 6.18645, 6.18645], [2.06215, 4.1243, 6.18645], [2.06215, 6.18645, 4.1243], [0.0, 4.1243, 8.2486], [0.0, 6.18645, 10.31075], [2.06215, 4.1243, 10.31075], [2.06215, 6.18645, 8.2486], [0.0, 8.2486, 0.0], [0.0, 10.31075, 2.06215], [2.06215, 8.2486, 2.06215], [2.06215, 10.31075, 0.0], [0.0, 8.2486, 4.1243], [0.0, 10.31075, 6.18645], [2.06215, 8.2486, 6.18645], [2.06215, 10.31075, 4.1243], [0.0, 8.2486, 8.2486], [0.0, 10.31075, 10.31075], [2.06215, 8.2486, 10.31075], [2.06215, 10.31075, 8.2486], [4.1243, 0.0, 0.0], [4.1243, 2.06215, 2.06215], [6.18645, 0.0, 2.06215], [6.18645, 2.06215, 0.0], [4.1243, 0.0, 4.1243], [4.1243, 2.06215, 6.18645], [6.18645, 0.0, 6.18645], [6.18645, 2.06215, 4.1243], [4.1243, 0.0, 8.2486], [4.1243, 2.06215, 10.31075], [6.18645, 0.0, 10.31075], [6.18645, 2.06215, 8.2486], [4.1243, 4.1243, 0.0], [4.1243, 6.18645, 2.06215], [6.18645, 4.1243, 2.06215], [6.18645, 6.18645, 0.0], [4.1243, 4.1243, 4.1243], [4.1243, 6.18645, 6.18645], [6.18645, 4.1243, 6.18645], [6.18645, 6.18645, 4.1243], [4.1243, 4.1243, 8.2486], [4.1243, 6.18645, 10.31075], [6.18645, 4.1243, 10.31075], [6.18645, 6.18645, 8.2486], [4.1243, 8.2486, 0.0], [4.1243, 10.31075, 2.06215], [6.18645, 8.2486, 2.06215], [6.18645, 10.31075, 0.0], [4.1243, 8.2486, 4.1243], [4.1243, 10.31075, 6.18645], [6.18645, 8.2486, 6.18645], [6.18645, 10.31075, 4.1243], [4.1243, 8.2486, 8.2486], [4.1243, 10.31075, 10.31075], [6.18645, 8.2486, 10.31075], [6.18645, 10.31075, 8.2486], [8.2486, 0.0, 0.0], [8.2486, 2.06215, 2.06215], [10.31075, 0.0, 2.06215], [10.31075, 2.06215, 0.0], [8.2486, 0.0, 4.1243], [8.2486, 2.06215, 6.18645], [10.31075, 0.0, 6.18645], [10.31075, 2.06215, 4.1243], [8.2486, 0.0, 8.2486], [8.2486, 2.06215, 10.31075], [10.31075, 0.0, 10.31075], [10.31075, 2.06215, 8.2486], [8.2486, 4.1243, 0.0], [8.2486, 6.18645, 2.06215], [10.31075, 4.1243, 2.06215], [10.31075, 6.18645, 0.0], [8.2486, 4.1243, 4.1243], [8.2486, 6.18645, 6.18645], [10.31075, 4.1243, 6.18645], [10.31075, 6.18645, 4.1243], [8.2486, 4.1243, 8.2486], [8.2486, 6.18645, 10.31075], [10.31075, 4.1243, 10.31075], [10.31075, 6.18645, 8.2486], [8.2486, 8.2486, 0.0], [8.2486, 10.31075, 2.06215], [10.31075, 8.2486, 2.06215], [10.31075, 10.31075, 0.0], [8.2486, 8.2486, 4.1243], [8.2486, 10.31075, 6.18645], [10.31075, 8.2486, 6.18645], [10.31075, 10.31075, 4.1243], [8.2486, 8.2486, 8.2486], [8.2486, 10.31075, 10.31075], [10.31075, 8.2486, 10.31075], [10.31075, 10.31075, 8.2486]]}}, {"cell": "grain with one Mg", "site": "in place of one Au, 12 neighbours at 2.89 Å and the next at 4.13", "energy_from_the_grain_eV": 0.0, "k_mesh": [6, 6, 6], "energy_eV": -1410422.915468567, "stress_GPa": [[0.0652, -0.0, -0.0], [-0.0, 0.0652, -0.0], [-0.0, -0.0, 0.0652]], "total_site_moment_bohr_magnetons": 0.0, "start_made_by": "relaxation in the learned potential PET-OMat", "start_angstrom": {"symbols": ["Mg", "Au", "Au", "Au", "Au", "Au", "Au", "Au", "Au", "Au", "Au", "Au", "Au", "Au", "Au", "Au", "Au", "Au", "Au", "Au", "Au", "Au", "Au", "Au", "Au", "Au", "Au", "Au", "Au", "Au", "Au", "Au", "Au", "Au", "Au", "Au", "Au", "Au", "Au", "Au", "Au", "Au", "Au", "Au", "Au", "Au", "Au", "Au", "Au", "Au", "Au", "Au", "Au", "Au", "Au", "Au", "Au", "Au", "Au", "Au", "Au", "Au", "Au", "Au", "Au", "Au", "Au", "Au", "Au", "Au", "Au", "Au", "Au", "Au", "Au", "Au", "Au", "Au", "Au", "Au", "Au", "Au", "Au", "Au", "Au", "Au", "Au", "Au", "Au", "Au", "Au", "Au", "Au", "Au", "Au", "Au", "Au", "Au", "Au", "Au", "Au", "Au", "Au", "Au", "Au", "Au", "Au", "Au"], "cell": [[12.3729, 0.0, 0.0], [0.0, 12.3729, 0.0], [0.0, 0.0, 12.3729]], "positions": [[0.001141, 0.002503, 0.005775], [0.001141, 2.047152, 2.050424], [2.045791, 0.002503, 2.050424], [2.045791, 2.047152, 0.005775], [0.001141, 0.002503, 4.131903], [0.001141, 2.06492, 6.192225], [2.063558, 0.002503, 6.192225], [2.062324, 2.063686, 4.126461], [0.001141, 0.002503, 8.252547], [0.001141, 2.047152, 10.334026], [2.045791, 0.002503, 10.334026], [2.062324, 2.063686, 8.257989], [0.001141, 4.128631, 0.005775], [0.001141, 6.188953, 2.068192], [2.062324, 4.123189, 2.066958], [2.063558, 6.188953, 0.005775], [0.001141, 4.129848, 4.13312], [0.001141, 6.188953, 6.192225], [2.063841, 4.125944, 6.192225], [2.063841, 6.188953, 4.129216], [0.001141, 4.129848, 8.251331], [0.001141, 6.188953, 10.316258], [2.062324, 4.123189, 10.317492], [2.063841, 6.188953, 8.255234], [0.001141, 8.249275, 0.005775], [0.001141, 10.330754, 2.050424], [2.062324, 8.254717, 2.066958], [2.045791, 10.330754, 0.005775], [0.001141, 8.248059, 4.13312], [0.001141, 10.312986, 6.192225], [2.063841, 8.251962, 6.192225], [2.062324, 10.31422, 4.126461], [0.001141, 8.248059, 8.251331], [0.001141, 10.330754, 10.334026], [2.062324, 8.254717, 10.317492], [2.062324, 10.31422, 8.257989], [4.127269, 0.002503, 0.005775], [4.121827, 2.063686, 2.066958], [6.187591, 0.002503, 2.068192], [6.187591, 2.06492, 0.005775], [4.128486, 0.002503, 4.13312], [4.124582, 2.065202, 6.192225], [6.187591, 0.002503, 6.192225], [6.187591, 2.065202, 4.129216], [4.128486, 0.002503, 8.251331], [4.121827, 2.063686, 10.317492], [6.187591, 0.002503, 10.316258], [6.187591, 2.065202, 8.255234], [4.128486, 4.129848, 0.005775], [4.124582, 6.188953, 2.068474], [6.187591, 4.125944, 2.068474], [6.187591, 6.188953, 0.005775], [4.124798, 4.12616, 4.129432], [4.125142, 6.188953, 6.192225], [6.187591, 4.126504, 6.192225], [6.187591, 6.188953, 4.129776], [4.124798, 4.12616, 8.255018], [4.124582, 6.188953, 10.315976], [6.187591, 4.125944, 10.315976], [6.187591, 6.188953, 8.254674], [4.128486, 8.248059, 0.005775], [4.121827, 10.31422, 2.066958], [6.187591, 8.251962, 2.068474], [6.187591, 10.312986, 0.005775], [4.124798, 8.251746, 4.129432], [4.124582, 10.312704, 6.192225], [6.187591, 8.251402, 6.192225], [6.187591, 10.312704, 4.129216], [4.124798, 8.251746, 8.255018], [4.121827, 10.31422, 10.317492], [6.187591, 8.251962, 10.315976], [6.187591, 10.312704, 8.255234], [8.247914, 0.002503, 0.005775], [8.253356, 2.063686, 2.066958], [10.329392, 0.002503, 2.050424], [10.329392, 2.047152, 0.005775], [8.246697, 0.002503, 4.13312], [8.250601, 2.065202, 6.192225], [10.311625, 0.002503, 6.192225], [10.312858, 2.063686, 4.126461], [8.246697, 0.002503, 8.251331], [8.253356, 2.063686, 10.317492], [10.329392, 0.002503, 10.334026], [10.312858, 2.063686, 8.257989], [8.246697, 4.129848, 0.005775], [8.250601, 6.188953, 2.068474], [10.312858, 4.123189, 2.066958], [10.311625, 6.188953, 0.005775], [8.250385, 4.12616, 4.129432], [8.250041, 6.188953, 6.192225], [10.311342, 4.125944, 6.192225], [10.311342, 6.188953, 4.129216], [8.250385, 4.12616, 8.255018], [8.250601, 6.188953, 10.315976], [10.312858, 4.123189, 10.317492], [10.311342, 6.188953, 8.255234], [8.246697, 8.248059, 0.005775], [8.253356, 10.31422, 2.066958], [10.312858, 8.254717, 2.066958], [10.329392, 10.330754, 0.005775], [8.250385, 8.251746, 4.129432], [8.250601, 10.312704, 6.192225], [10.311342, 8.251962, 6.192225], [10.312858, 10.31422, 4.126461], [8.250385, 8.251746, 8.255018], [8.253356, 10.31422, 10.317492], [10.312858, 8.254717, 10.317492], [10.312858, 10.31422, 8.257989]]}, "relaxed_by_dft_angstrom": {"symbols": ["Mg", "Au", "Au", "Au", "Au", "Au", "Au", "Au", "Au", "Au", "Au", "Au", "Au", "Au", "Au", "Au", "Au", "Au", "Au", "Au", "Au", "Au", "Au", "Au", "Au", "Au", "Au", "Au", "Au", "Au", "Au", "Au", "Au", "Au", "Au", "Au", "Au", "Au", "Au", "Au", "Au", "Au", "Au", "Au", "Au", "Au", "Au", "Au", "Au", "Au", "Au", "Au", "Au", "Au", "Au", "Au", "Au", "Au", "Au", "Au", "Au", "Au", "Au", "Au", "Au", "Au", "Au", "Au", "Au", "Au", "Au", "Au", "Au", "Au", "Au", "Au", "Au", "Au", "Au", "Au", "Au", "Au", "Au", "Au", "Au", "Au", "Au", "Au", "Au", "Au", "Au", "Au", "Au", "Au", "Au", "Au", "Au", "Au", "Au", "Au", "Au", "Au", "Au", "Au", "Au", "Au", "Au", "Au"], "cell": [[12.3729, 0.0, 0.0], [0.0, 12.3729, 0.0], [0.0, 0.0, 12.3729]], "positions": [[0.001141, 0.002503, 0.005775], [0.001141, 2.047152, 2.050424], [2.04579, 0.002503, 2.050424], [2.04579, 2.047152, 0.005775], [0.001141, 0.002503, 4.131903], [0.001141, 2.06492, 6.192225], [2.063558, 0.002503, 6.192225], [2.062324, 2.063686, 4.126461], [0.001141, 0.002503, 8.252547], [0.001141, 2.047152, 10.334026], [2.04579, 0.002503, 10.334026], [2.062324, 2.063686, 8.257989], [0.001141, 4.128631, 0.005775], [0.001141, 6.188953, 2.068192], [2.062324, 4.123189, 2.066958], [2.063558, 6.188953, 0.005775], [0.001141, 4.129848, 4.13312], [0.001141, 6.188953, 6.192225], [2.06384, 4.125944, 6.192225], [2.06384, 6.188953, 4.129216], [0.001141, 4.129848, 8.251331], [0.001141, 6.188953, 10.316258], [2.062324, 4.123189, 10.317492], [2.06384, 6.188953, 8.255234], [0.001141, 8.249275, 0.005775], [0.001141, 10.330754, 2.050424], [2.062324, 8.254717, 2.066958], [2.04579, 10.330754, 0.005775], [0.001141, 8.248059, 4.13312], [0.001141, 10.312986, 6.192225], [2.06384, 8.251962, 6.192225], [2.062324, 10.31422, 4.126461], [0.001141, 8.248059, 8.251331], [0.001141, 10.330754, 10.334026], [2.062324, 8.254717, 10.317492], [2.062324, 10.31422, 8.257989], [4.127269, 0.002503, 0.005775], [4.121827, 2.063686, 2.066958], [6.187591, 0.002503, 2.068192], [6.187591, 2.06492, 0.005775], [4.128486, 0.002503, 4.13312], [4.124582, 2.065202, 6.192225], [6.187591, 0.002503, 6.192225], [6.187591, 2.065202, 4.129216], [4.128486, 0.002503, 8.251331], [4.121827, 2.063686, 10.317492], [6.187591, 0.002503, 10.316258], [6.187591, 2.065202, 8.255234], [4.128486, 4.129848, 0.005775], [4.124582, 6.188953, 2.068474], [6.187591, 4.125944, 2.068474], [6.187591, 6.188953, 0.005775], [4.124798, 4.12616, 4.129432], [4.125142, 6.188953, 6.192225], [6.187591, 4.126504, 6.192225], [6.187591, 6.188953, 4.129776], [4.124798, 4.12616, 8.255018], [4.124582, 6.188953, 10.315976], [6.187591, 4.125944, 10.315976], [6.187591, 6.188953, 8.254674], [4.128486, 8.248059, 0.005775], [4.121827, 10.31422, 2.066958], [6.187591, 8.251962, 2.068474], [6.187591, 10.312986, 0.005775], [4.124798, 8.251746, 4.129432], [4.124582, 10.312704, 6.192225], [6.187591, 8.251402, 6.192225], [6.187591, 10.312704, 4.129216], [4.124798, 8.251746, 8.255018], [4.121827, 10.31422, 10.317492], [6.187591, 8.251962, 10.315976], [6.187591, 10.312704, 8.255234], [8.247913, 0.002503, 0.005775], [8.253355, 2.063686, 2.066958], [10.329392, 0.002503, 2.050424], [10.329392, 2.047152, 0.005775], [8.246697, 0.002503, 4.13312], [8.2506, 2.065202, 6.192225], [10.311624, 0.002503, 6.192225], [10.312858, 2.063686, 4.126461], [8.246697, 0.002503, 8.251331], [8.253355, 2.063686, 10.317492], [10.329392, 0.002503, 10.334026], [10.312858, 2.063686, 8.257989], [8.246697, 4.129848, 0.005775], [8.2506, 6.188953, 2.068474], [10.312858, 4.123189, 2.066958], [10.311624, 6.188953, 0.005775], [8.250384, 4.12616, 4.129432], [8.25004, 6.188953, 6.192225], [10.311342, 4.125944, 6.192225], [10.311342, 6.188953, 4.129216], [8.250384, 4.12616, 8.255018], [8.2506, 6.188953, 10.315976], [10.312858, 4.123189, 10.317492], [10.311342, 6.188953, 8.255234], [8.246697, 8.248059, 0.005775], [8.253355, 10.31422, 2.066958], [10.312858, 8.254717, 2.066958], [10.329392, 10.330754, 0.005775], [8.250384, 8.251746, 4.129432], [8.2506, 10.312704, 6.192225], [10.311342, 8.251962, 6.192225], [10.312858, 10.31422, 4.126461], [8.250384, 8.251746, 8.255018], [8.253355, 10.31422, 10.317492], [10.312858, 8.254717, 10.317492], [10.312858, 10.31422, 8.257989]]}}, {"cell": "close-packed stack, pure, with no fault", "dft_version": "0.2.0", "k_mesh": [15, 15, 5], "energy_eV": -315924.10330173257, "stress_GPa": [[-0.015, 0.0, -0.0], [0.0, -0.015, -0.0], [-0.0, -0.0, -0.097]], "total_site_moment_bohr_magnetons": 0.0, "start_made_by": "the ideal lattice", "start_angstrom": {"symbols": ["Au", "Au", "Au", "Au", "Au", "Au", "Au", "Au", "Au", "Au", "Au", "Au", "Au", "Au", "Au", "Au", "Au", "Au", "Au", "Au", "Au", "Au", "Au", "Au"], "cell": [[5.832217, -0.0, -0.0], [2.916108, 5.050848, -0.0], [0.0, -0.0, 14.285955]], "positions": [[0.0, 0.0, 0.0], [1.458054, 2.525424, -0.0], [2.916108, -0.0, -0.0], [4.374163, 2.525424, -0.0], [1.458054, 0.841808, 2.380993], [2.916108, 3.367232, 2.380993], [4.374163, 0.841808, 2.380993], [5.832217, 3.367232, 2.380993], [2.916108, 1.683616, 4.761985], [4.374163, 4.20904, 4.761985], [5.832217, 1.683616, 4.761985], [7.290271, 4.20904, 4.761985], [4.374163, 2.525424, 7.142978], [2.916108, -0.0, 7.142978], [1.458054, 2.525424, 7.142978], [-0.0, -0.0, 7.142978], [5.832217, 3.367232, 9.52397], [4.374163, 0.841808, 9.52397], [2.916108, 3.367232, 9.52397], [1.458054, 0.841808, 9.52397], [7.290271, 4.20904, 11.904963], [5.832217, 1.683616, 11.904963], [4.374163, 4.20904, 11.904963], [2.916108, 1.683616, 11.904963]]}, "relaxed_by_dft_angstrom": {"symbols": ["Au", "Au", "Au", "Au", "Au", "Au", "Au", "Au", "Au", "Au", "Au", "Au", "Au", "Au", "Au", "Au", "Au", "Au", "Au", "Au", "Au", "Au", "Au", "Au"], "cell": [[5.832217, 0.0, 0.0], [2.916108, 5.050848, 0.0], [0.0, 0.0, 14.285955]], "positions": [[0.0, 0.0, 0.0], [1.458054, 2.525424, 0.0], [2.916109, 0.0, 0.0], [4.374163, 2.525424, 0.0], [1.458054, 0.841808, 2.380993], [2.916108, 3.367232, 2.380993], [4.374163, 0.841808, 2.380993], [5.832217, 3.367232, 2.380993], [2.916108, 1.683616, 4.761985], [4.374162, 4.20904, 4.761985], [5.832217, 1.683616, 4.761985], [7.290271, 4.20904, 4.761985], [4.374163, 2.525424, 7.142978], [2.916109, 0.0, 7.142978], [1.458054, 2.525424, 7.142978], [0.0, 0.0, 7.142978], [5.832217, 3.367232, 9.52397], [4.374163, 0.841808, 9.52397], [2.916108, 3.367232, 9.52397], [1.458054, 0.841808, 9.52397], [7.290271, 4.20904, 11.904963], [5.832217, 1.683616, 11.904963], [4.374162, 4.20904, 11.904963], [2.916108, 1.683616, 11.904963]]}}, {"cell": "close-packed stack, pure, with a fault", "dft_version": "0.2.0", "k_mesh": [15, 15, 5], "energy_eV": -315924.04367956345, "stress_GPa": [[0.1428, 0.0055, 0.0061], [0.0055, 0.1492, -0.0035], [0.0061, -0.0035, -0.6227]], "total_site_moment_bohr_magnetons": 0.0, "start_made_by": "the ideal lattice", "start_angstrom": {"symbols": ["Au", "Au", "Au", "Au", "Au", "Au", "Au", "Au", "Au", "Au", "Au", "Au", "Au", "Au", "Au", "Au", "Au", "Au", "Au", "Au", "Au", "Au", "Au", "Au"], "cell": [[5.832217, -0.0, -0.0], [2.916108, 5.050848, -0.0], [-1.458054, 0.841808, 14.285955]], "positions": [[0.0, 0.0, 0.0], [1.458054, 2.525424, -0.0], [2.916108, -0.0, -0.0], [4.374163, 2.525424, -0.0], [1.458054, 0.841808, 2.380993], [2.916108, 3.367232, 2.380993], [4.374163, 0.841808, 2.380993], [5.832217, 3.367232, 2.380993], [2.916108, 1.683616, 4.761985], [4.374163, 4.20904, 4.761985], [5.832217, 1.683616, 4.761985], [7.290271, 4.20904, 4.761985], [4.374163, 2.525424, 7.142978], [5.832217, 5.050848, 7.142978], [1.458054, 2.525424, 7.142978], [2.916108, 5.050848, 7.142978], [5.832217, 3.367232, 9.52397], [4.374163, 0.841808, 9.52397], [2.916108, 3.367232, 9.52397], [1.458054, 0.841808, 9.52397], [1.458054, 4.20904, 11.904963], [0.0, 1.683616, 11.904963], [4.374163, 4.20904, 11.904963], [2.916108, 1.683616, 11.904963]]}, "relaxed_by_dft_angstrom": {"symbols": ["Au", "Au", "Au", "Au", "Au", "Au", "Au", "Au", "Au", "Au", "Au", "Au", "Au", "Au", "Au", "Au", "Au", "Au", "Au", "Au", "Au", "Au", "Au", "Au"], "cell": [[5.832217, 0.0, 0.0], [2.916108, 5.050848, 0.0], [-1.458054, 0.841808, 14.285955]], "positions": [[-7.6e-05, 4.4e-05, 0.008715], [1.457978, 2.525468, 0.008715], [2.916033, 4.4e-05, 0.008715], [4.374087, 2.525468, 0.008715], [1.45807, 0.841799, 2.394103], [2.916124, 3.367223, 2.394103], [4.374178, 0.841799, 2.394103], [5.832232, 3.367223, 2.394103], [2.916099, 1.683621, 4.766628], [4.374153, 4.209045, 4.766628], [5.832208, 1.683621, 4.766628], [7.290262, 4.209045, 4.766628], [4.374172, 2.525419, 7.138335], [5.832226, 5.050843, 7.138335], [1.458063, 2.525419, 7.138335], [2.916117, 5.050843, 7.138335], [5.832201, 3.367241, 9.51086], [4.374147, 0.841817, 9.51086], [2.916093, 3.367241, 9.51086], [1.458039, 0.841817, 9.51086], [1.45813, 4.208996, 11.896248], [7.6e-05, 1.683572, 11.896248], [4.374238, 4.208996, 11.896248], [2.916184, 1.683572, 11.896248]]}}, {"cell": "close-packed stack, one Mg, with no fault", "k_mesh": [15, 15, 5], "energy_eV": -304688.5110749476, "stress_GPa": [[-0.1006, 0.0, -0.0], [0.0, -0.1006, 0.0], [-0.0, 0.0, -0.097]], "total_site_moment_bohr_magnetons": 0.0, "start_made_by": "the ideal lattice", "start_angstrom": {"symbols": ["Mg", "Au", "Au", "Au", "Au", "Au", "Au", "Au", "Au", "Au", "Au", "Au", "Au", "Au", "Au", "Au", "Au", "Au", "Au", "Au", "Au", "Au", "Au", "Au"], "cell": [[5.827974, -0.0, -0.0], [2.913987, 5.047174, -0.0], [0.0, 0.0, 14.275563]], "positions": [[0.0, 0.0, 0.0], [1.456994, 2.523587, -0.0], [2.913987, -0.0, -0.0], [4.370981, 2.523587, -0.0], [1.456994, 0.841196, 2.37926], [2.913987, 3.364782, 2.37926], [4.370981, 0.841196, 2.37926], [5.827974, 3.364782, 2.37926], [2.913987, 1.682391, 4.758521], [4.370981, 4.205978, 4.758521], [5.827974, 1.682391, 4.758521], [7.284968, 4.205978, 4.758521], [4.370981, 2.523587, 7.137781], [2.913987, 0.0, 7.137781], [1.456994, 2.523587, 7.137781], [0.0, 0.0, 7.137781], [5.827974, 3.364782, 9.517042], [4.370981, 0.841196, 9.517042], [2.913987, 3.364782, 9.517042], [1.456994, 0.841196, 9.517042], [7.284968, 4.205978, 11.896302], [5.827974, 1.682391, 11.896302], [4.370981, 4.205978, 11.896302], [2.913987, 1.682391, 11.896302]]}, "relaxed_by_dft_angstrom": {"symbols": ["Mg", "Au", "Au", "Au", "Au", "Au", "Au", "Au", "Au", "Au", "Au", "Au", "Au", "Au", "Au", "Au", "Au", "Au", "Au", "Au", "Au", "Au", "Au", "Au"], "cell": [[5.827974, 0.0, 0.0], [2.913987, 5.047174, 0.0], [0.0, 0.0, 14.275563]], "positions": [[0.0, -0.0, -0.0], [1.456994, 2.523587, -0.0], [2.913987, -0.0, -0.0], [4.370981, 2.523587, -0.0], [1.446266, 0.835002, 2.344391], [2.913987, 3.37717, 2.344391], [4.381709, 0.835002, 2.344391], [5.827974, 3.364782, 2.386978], [2.913987, 1.682391, 4.759589], [4.368468, 4.207429, 4.751421], [5.827974, 1.67949, 4.751421], [7.287481, 4.207429, 4.751421], [4.370981, 2.523587, 7.137781], [2.913987, -0.0, 7.137781], [1.456994, 2.523587, 7.137781], [0.0, -0.0, 7.137781], [5.827974, 3.364782, 9.515973], [4.373494, 0.839745, 9.524141], [2.913987, 3.367684, 9.524141], [1.454481, 0.839745, 9.524141], [7.295696, 4.212172, 11.931171], [5.827974, 1.670004, 11.931171], [4.360253, 4.212172, 11.931171], [2.913987, 1.682391, 11.888584]]}}, {"cell": "close-packed stack, one Mg in layer 1 from a fault", "k_mesh": [15, 15, 5], "energy_eV": -304688.46633235825, "stress_GPa": [[0.0385, 0.0041, 0.0109], [0.0041, 0.0433, -0.0063], [0.0109, -0.0063, -0.5293]], "total_site_moment_bohr_magnetons": 0.0, "start_made_by": "the ideal lattice", "start_angstrom": {"symbols": ["Mg", "Au", "Au", "Au", "Au", "Au", "Au", "Au", "Au", "Au", "Au", "Au", "Au", "Au", "Au", "Au", "Au", "Au", "Au", "Au", "Au", "Au", "Au", "Au"], "cell": [[5.827974, -0.0, -0.0], [2.913987, 5.047174, -0.0], [-1.456994, 0.841196, 14.275563]], "positions": [[0.0, 0.0, 0.0], [1.456994, 2.523587, -0.0], [2.913987, -0.0, -0.0], [4.370981, 2.523587, -0.0], [1.456994, 0.841196, 2.37926], [2.913987, 3.364782, 2.37926], [4.370981, 0.841196, 2.37926], [5.827974, 3.364782, 2.37926], [2.913987, 1.682391, 4.758521], [4.370981, 4.205978, 4.758521], [5.827974, 1.682391, 4.758521], [7.284968, 4.205978, 4.758521], [4.370981, 2.523587, 7.137781], [5.827974, 5.047174, 7.137781], [1.456994, 2.523587, 7.137781], [2.913987, 5.047174, 7.137781], [5.827974, 3.364782, 9.517042], [4.370981, 0.841196, 9.517042], [2.913987, 3.364782, 9.517042], [1.456994, 0.841196, 9.517042], [1.456994, 4.205978, 11.896302], [0.0, 1.682391, 11.896302], [4.370981, 4.205978, 11.896302], [2.913987, 1.682391, 11.896302]]}, "relaxed_by_dft_angstrom": {"symbols": ["Mg", "Au", "Au", "Au", "Au", "Au", "Au", "Au", "Au", "Au", "Au", "Au", "Au", "Au", "Au", "Au", "Au", "Au", "Au", "Au", "Au", "Au", "Au", "Au"], "cell": [[5.827974, 0.0, 0.0], [2.913987, 5.047174, 0.0], [-1.456994, 0.841196, 14.275563]], "positions": [[0.000444, -0.000256, -0.004329], [1.454849, 2.524825, 0.009823], [2.914674, -0.002916, 0.009342], [4.373849, 2.52445, 0.009342], [1.443756, 0.832768, 2.353753], [2.914667, 3.380461, 2.353753], [4.384378, 0.833461, 2.356022], [5.827544, 3.365031, 2.387674], [2.913132, 1.682885, 4.760963], [4.369803, 4.206658, 4.754841], [5.829169, 1.681537, 4.752174], [7.286305, 4.205371, 4.752174], [4.372557, 2.523593, 7.134667], [5.828757, 5.045805, 7.134667], [1.455395, 2.52451, 7.139542], [2.913026, 5.047729, 7.130617], [5.830806, 3.363148, 9.516334], [4.370608, 0.841411, 9.51596], [2.910612, 3.36303, 9.51213], [1.456824, 0.844995, 9.51213], [1.456928, 4.218539, 11.926928], [-0.010911, 1.676168, 11.926928], [4.370041, 4.206521, 11.883127], [2.924428, 1.676363, 11.927062]]}}, {"cell": "close-packed stack, one Mg in layer 2 from a fault", "k_mesh": [15, 15, 5], "energy_eV": -304688.4690320535, "stress_GPa": [[0.0559, 0.0059, 0.0087], [0.0059, 0.0628, -0.005], [0.0087, -0.005, -0.5669]], "total_site_moment_bohr_magnetons": 0.0, "start_made_by": "the ideal lattice", "start_angstrom": {"symbols": ["Au", "Au", "Au", "Au", "Mg", "Au", "Au", "Au", "Au", "Au", "Au", "Au", "Au", "Au", "Au", "Au", "Au", "Au", "Au", "Au", "Au", "Au", "Au", "Au"], "cell": [[5.827974, -0.0, -0.0], [2.913987, 5.047174, -0.0], [-1.456994, 0.841196, 14.275563]], "positions": [[0.0, 0.0, 0.0], [1.456994, 2.523587, -0.0], [2.913987, -0.0, -0.0], [4.370981, 2.523587, -0.0], [1.456994, 0.841196, 2.37926], [2.913987, 3.364782, 2.37926], [4.370981, 0.841196, 2.37926], [5.827974, 3.364782, 2.37926], [2.913987, 1.682391, 4.758521], [4.370981, 4.205978, 4.758521], [5.827974, 1.682391, 4.758521], [7.284968, 4.205978, 4.758521], [4.370981, 2.523587, 7.137781], [5.827974, 5.047174, 7.137781], [1.456994, 2.523587, 7.137781], [2.913987, 5.047174, 7.137781], [5.827974, 3.364782, 9.517042], [4.370981, 0.841196, 9.517042], [2.913987, 3.364782, 9.517042], [1.456994, 0.841196, 9.517042], [1.456994, 4.205978, 11.896302], [0.0, 1.682391, 11.896302], [4.370981, 4.205978, 11.896302], [2.913987, 1.682391, 11.896302]]}, "relaxed_by_dft_angstrom": {"symbols": ["Au", "Au", "Au", "Au", "Mg", "Au", "Au", "Au", "Au", "Au", "Au", "Au", "Au", "Au", "Au", "Au", "Au", "Au", "Au", "Au", "Au", "Au", "Au", "Au"], "cell": [[5.827974, 0.0, 0.0], [2.913987, 5.047174, 0.0], [-1.456994, 0.841196, 14.275563]], "positions": [[0.009602, 0.005033, 0.04747], [1.457436, 2.512755, 0.04747], [2.905932, 0.004651, 0.043953], [4.372187, 2.522891, -0.011452], [1.457378, 0.840974, 2.380177], [2.915011, 3.364191, 2.390445], [4.370598, 0.842184, 2.389721], [5.826926, 3.36462, 2.389721], [2.902444, 1.675691, 4.726452], [4.371012, 4.219325, 4.726452], [5.8388, 1.676141, 4.726157], [7.284085, 4.206488, 4.770668], [4.370788, 2.523698, 7.137925], [5.824765, 5.049027, 7.130223], [1.457103, 2.519957, 7.125508], [2.917185, 5.048895, 7.125508], [5.830351, 3.363844, 9.508066], [4.372982, 0.839606, 9.508066], [2.911627, 3.366145, 9.505803], [1.454658, 0.842544, 9.507291], [1.453155, 4.208194, 11.895741], [-0.000994, 1.682965, 11.905678], [4.374176, 4.207308, 11.889289], [2.914433, 1.678959, 11.889289]]}}, {"cell": "close-packed stack, one Mg in layer 3 from a fault", "k_mesh": [15, 15, 5], "energy_eV": -304688.460000409, "stress_GPa": [[0.0678, 0.0061, 0.0117], [0.0061, 0.0748, -0.0067], [0.0117, -0.0067, -0.615]], "total_site_moment_bohr_magnetons": 0.0, "start_made_by": "the ideal lattice", "start_angstrom": {"symbols": ["Au", "Au", "Au", "Au", "Au", "Au", "Au", "Au", "Mg", "Au", "Au", "Au", "Au", "Au", "Au", "Au", "Au", "Au", "Au", "Au", "Au", "Au", "Au", "Au"], "cell": [[5.827974, -0.0, -0.0], [2.913987, 5.047174, -0.0], [-1.456994, 0.841196, 14.275563]], "positions": [[0.0, 0.0, 0.0], [1.456994, 2.523587, -0.0], [2.913987, -0.0, -0.0], [4.370981, 2.523587, -0.0], [1.456994, 0.841196, 2.37926], [2.913987, 3.364782, 2.37926], [4.370981, 0.841196, 2.37926], [5.827974, 3.364782, 2.37926], [2.913987, 1.682391, 4.758521], [4.370981, 4.205978, 4.758521], [5.827974, 1.682391, 4.758521], [7.284968, 4.205978, 4.758521], [4.370981, 2.523587, 7.137781], [5.827974, 5.047174, 7.137781], [1.456994, 2.523587, 7.137781], [2.913987, 5.047174, 7.137781], [5.827974, 3.364782, 9.517042], [4.370981, 0.841196, 9.517042], [2.913987, 3.364782, 9.517042], [1.456994, 0.841196, 9.517042], [1.456994, 4.205978, 11.896302], [0.0, 1.682391, 11.896302], [4.370981, 4.205978, 11.896302], [2.913987, 1.682391, 11.896302]]}, "relaxed_by_dft_angstrom": {"symbols": ["Au", "Au", "Au", "Au", "Au", "Au", "Au", "Au", "Mg", "Au", "Au", "Au", "Au", "Au", "Au", "Au", "Au", "Au", "Au", "Au", "Au", "Au", "Au", "Au"], "cell": [[5.827974, 0.0, 0.0], [2.913987, 5.047174, 0.0], [-1.456994, 0.841196, 14.275563]], "positions": [[0.000422, -0.000244, 0.003766], [1.461492, 2.52099, 0.012542], [2.914553, 0.004254, 0.017687], [4.36758, 2.52097, 0.017687], [1.467749, 0.847335, 2.424689], [2.914048, 3.352399, 2.424689], [4.361104, 0.846898, 2.424797], [5.829029, 3.364174, 2.381379], [2.913923, 1.682428, 4.760724], [4.371033, 4.205948, 4.761852], [5.827993, 1.682376, 4.761995], [7.28499, 4.20597, 4.761995], [4.360001, 2.517311, 7.099383], [5.827919, 5.05982, 7.099383], [1.467152, 2.517722, 7.099684], [2.913138, 5.047664, 7.142688], [5.826755, 3.365486, 9.510083], [4.367445, 0.843237, 9.500982], [2.91455, 3.361589, 9.497243], [1.46004, 0.842305, 9.497243], [1.459192, 4.20537, 11.886569], [0.001626, 1.680792, 11.886569], [4.368289, 4.207532, 11.894573], [2.911619, 1.683758, 11.88742]]}}], "run_times": ["r²SCAN equation of state in the DFT code (1 atoms): 14 s on 16 vCPUs (Intel Xeon).", "vibrations with the learned potential PET-OMat (108 atoms): 68 s on 16 vCPUs (Intel Xeon).", "search for sites, and vibrations, with the learned potential PET-OMat (108 atoms): 121 s on 16 vCPUs (AMD EPYC).", "r²SCAN relaxation, 4 runs (24 to 108 atoms): 36 to 155 s each on 16 vCPUs (AMD EPYC).", "r²SCAN relaxation, 4 runs (24 atoms): 57 to 662 s each on 60 vCPUs (AMD EPYC).", "search for states of lower symmetry with the learned potential PET-OMat (24 atoms): 17 s on 16 vCPUs (AMD EPYC)."]}